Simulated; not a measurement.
{"formula": "Fe4ZnAl5", "space_group": "Pmmm", "property": "plasma frequency and Fermi velocity", "method": {"name": "r²SCAN", "program": "The DFT code and BoltzTraP2 26.3.1", "known_error": "In our tests on 28 metals, its plasma frequencies missed the measured ones by 13% in the median and were mostly too high, most of all in the magnets Fe and FeSn, at 1.7 and 2.6 times the measured."}, "notes": ["BoltzTraP2 interpolated the bands from 1014 irreducible k-points. The sums over the Fermi surface are at 300 K, without spin–orbit coupling. The plasma frequency is Drude's, unscreened. All electrons are taken to have one mean free path λ, which isn't calculated. Correlations that make electrons heavier are left out.", "These are the figures of the magnetic order that is given, and can change much with that order.", "The remaining notes are on the crystal's structure and ground state.", "r²SCAN puts the magnetic metals Cr, Fe and Co too low in energy beside many of their compounds, so one that has been made can seem unstable, most of all where that element is among its competing phases.", "r²SCAN can give a metal moments that are too large, or that the real one lacks, and can choose the wrong order."], "caution": "The crystal's structure or ground state is in some doubt; see the notes after the results.", "values": {"plasma_frequency_eV": 2.13, "rms_fermi_velocity_1e5_m_per_s": 2.7, "resistivity_times_mean_free_path_1e-16_ohm_m2": 31.8, "lowest_plasma_frequency_eV": 1.84, "highest_plasma_frequency_eV": 2.62, "resistivity_times_mean_free_path_along_best_axis_1e-16_ohm_m2": 23.5, "resistivity_times_mean_free_path_along_worst_axis_1e-16_ohm_m2": 38.9}, "structure": {"cell": {"a": 2.79, "b": 3.366, "c": 13.772}, "sites": [["Fe", "2q", 0, 0, 0.2012], ["Fe", "2q", 0, 0, 0.401], ["Zn", "1a", 0, 0, 0], ["Al", "1h", 0.5, 0.5, 0.5], ["Al", "2t", 0.5, 0.5, 0.1092], ["Al", "2t", 0.5, 0.5, 0.3017]], "relaxed_in": "r²SCAN", "starting_structure": "a calculated one from the Alexandria database"}, "ground_state": {"method": "r²SCAN", "program": "dft", "energy_above_hull_meV_per_atom": 68, "magnetic_order": "antiferromagnetic"}, "notes_on_the_results": {"notes": ["The plasma frequency is 2.62 eV along b, 1.85 along c and 1.84 along a, with a root mean square of 2.13. On their own k-mesh, these sums have 0.31 states per eV and atom at the Fermi level.", "The resistivity times λ is 23.5 × 10⁻¹⁶ Ω m² along b, 38.5 along a and 38.9 along c, with a harmonic mean of 31.8.", "The remaining notes are on the crystal's structure and ground state.", "The crystal's relaxation began in space group P4/mmm with 10 atoms in the primitive cell, and didn't keep that symmetry.", "Against the structure on which the magnetic orders were first compared, the lowest one's relaxation strains the crystal by up to 10.3%."]}, "run_times": {"this_property": ["r²SCAN single point with band energies, 9 runs (20 atoms, 405 k-points, spin-polarised): from 32 s (bands at 68 k-points) to 85 s (bands at 320 k-points) on 16 vCPUs (AMD EPYC), summing to 8.4 min.", "BoltzTraP2, band interpolation and Boltzmann transport, 4 runs (20 atoms, 22 bands): from 4 s (68 irreducible k-points) to 10 s (1,014 irreducible k-points) on 4 vCPUs (AMD EPYC), summing to 24 s.", "Together these used 2.3 vCPU-hours."]}}